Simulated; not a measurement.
{"fragment": "CpH", "formula": "C5H6", "abbreviations": {"CpH": "cyclopentadiene, C5H6"}, "face": "NbSi₂(10-12)", "about": "Part of a network of reactions for the thermal atomic layer deposition of NbSi2 on itself. The slab was cut from the crystal at rev-vdW-DF2's lattice (a = 4.810, c = 6.607 Å), and is 7.6 Å thick, with its lowest 52% of atoms held and Si outermost. In rev-vdW-DF2 it had the lowest surface energy, by only 1 to 3%, of 24 endings of 6 low-index faces that aren't polar, each in its smallest cell, at chemical potentials midway between those of the film's equilibria with its two neighbouring solids. In rev-vdW-DF2's tests of this slab with Cl, CO and an adatom, a finer k-mesh than the energies' moved an energy of adsorption by up to 0.006 eV (0.5%), a wider cell (where the site was the same) by 0.01 eV (1.0%), and more held layers by 0.03 eV (2.5%), where the percentages are of those energies' mean size.", "method": "Plane-wave PAW DFT. rev-vdW-DF2 made the structures and vibrations, from starts that learned potentials proposed, and r²SCAN+rVV10, optB88-vdW and RPBE are single points on those structures. optB88-vdW is close kin to rev-vdW-DF2, so their agreement shows little, and RPBE has no dispersion, so it binds large fragments too weakly. A star marks what is adsorbed. Each fragment is alone in its cell on a clean face, where a film that grows is crowded and rough. Energies are electronic, with no zero-point energy unless they say so. The slab is Nb27Si60, with its lowest 45 atoms held, in a cell of 1.53 nm² by 25 Å, with a dipole correction. Its k-mesh is 2×2 shifted for structures and 3×3 shifted for energies, which are extrapolated from a Gaussian smearing of 0.2 eV. Each energy had a search for lower electronic states. rev-vdW-DF2's also tested for a magnet, and the other methods have spin only where it found one. Free molecules and solids were relaxed in rev-vdW-DF2 too, in cells and meshes of their own, and each method has one cutoff for them and the slab. Atoms count as bonded within 1.22 times the sum of their covalent radii plus 0.1 Å, and hollows of different stacking aren't told apart. Wavenumbers are with the slab held still, so by the reduced mass the stretch of a bond to one of its atoms is too low, by up to about half where that atom is much the lighter.", "search": "The learned potential PET-MAD relaxed 112 starts, which were made by docking it at random sites. It then tried 96 changes to the lowest. Another learned potential relaxed 144 more starts. DFT relaxed 4 of the proposed structures.", "known_errors": ["Against 9 binding energies of H, O and small molecules on Ru, Rh and Ir, derived from measurements, the mean absolute error was 0.33 eV (29% of the mean size) in rev-vdW-DF2, 0.49 (43%) in r²SCAN+rVV10, 0.33 (29%) in optB88-vdW and 0.29 (25%) in RPBE. In rev-vdW-DF2, all of them were too strong. RPBE's error is mostly that of NH₃ and two alkanes, which it binds too weakly or not at all. In rev-vdW-DF2, 7 differences between them of over 0.2 eV (0.61 on average) were 25% off, and 100% had the right sign. So rev-vdW-DF2 missed our pass mark (0.2 eV and 25%, with differences under 50% off and 85% right in sign). Trends between faces are barely tested. No measured case had a halogen, a precursor or a large ligand, or was on Mo or a compound.", "A random 75 early fragments were searched again, about three times as hard and from another seed. In rev-vdW-DF2 that found a state over 0.1 eV lower (3% of a mean formation energy) in 6 of them, by at most 0.8 eV. The larger ones among them had had about 50 to 65 starts on PET-MAD, where later ones have 112."], "first_starts_that_became_something_else_on_PET-MAD": {"cyclo[CCHCH2CHCH]* + H*": 2}, "adsorption_energy_eV": {"reaction": "CpH(g) → CpH*", "rev-vdW-DF2": -1.39, "r²SCAN+rVV10": -1.61, "optB88-vdW": -1.34, "RPBE": -0.25, "range": "1.36 eV, 119% of their mean size (0.27 eV without RPBE)", "signs": "agree"}, "formation_energy_eV": {"reaction": "5 CH4(g) → CpH* + 7 H2(g)", "rev-vdW-DF2": 4.61, "r²SCAN+rVV10": 5.16, "optB88-vdW": 4.63, "RPBE": 6.25, "range": "1.64 eV, 32% of their mean size (0.55 eV without RPBE)", "signs": "agree"}, "desorption": {"about": "Whole, by detailed balance with an ideal gas, assuming that every collision sticks with no barrier, on 15 sites a nm². It may react sooner. The adsorbate's atoms vibrate harmonically on a rigid slab, with imaginary modes and those under 50 cm⁻¹ raised to that, which understates the entropy of what is loosely bound.", "°C": [200, 300, 400], "rev-vdW-DF2_zero_point_change_on_adsorbing_eV": 0.05, "free_energy_of_adsorption_at_10_Pa_eV": {"rev-vdW-DF2": [0.02, 0.3, 0.59], "r²SCAN+rVV10": [-0.2, 0.09, 0.37], "optB88-vdW": [0.07, 0.35, 0.64]}, "log10_rate_constant_per_s": {"rev-vdW-DF2": [4.2, 6.6, 8.3], "r²SCAN+rVV10": [1.9, 4.7, 6.7], "optB88-vdW": [4.7, 7.1, 8.7], "range": [2.8, 2.4, 2.0]}, "unbound_at_this_structure_or_too_weakly_bound_for_a_rate_in": ["RPBE"]}, "in_rev-vdW-DF2": {"bonded": "C to 1 Nb (×2); C to 1 Si (×2)", "bonds_to_the_slab_Å": {"C1–Nb(s)": [2.56], "C3–Nb(s)": [2.6], "C5–Si(s)": [1.93], "C10–Si(s)": [1.98]}, "own_bonds_Å": {"C1–C3": 1.38, "C3–C5": 1.51, "C5–C7": 1.56, "C1–C10": 1.5, "C7–C10": 1.55}, "bader_charge_e": -1.22, "bader_charges_e": {"C1": -0.15, "C3": -0.16, "C5": -0.59, "C7": 0.03, "C10": -0.55}, "work_function_eV": {"clean": 4.98, "with_it": 4.42}, "d_band_centre_of_the_bonded_atoms_when_clean_eV": 0.64, "largest_move_of_a_slab_atom_Å": 0.42, "wavenumbers_cm-1": "112 127 179 241 249 378 480 589 673 704 745 831 855 878 903 952 999 1026 1055 1071 1150 1166 1214 1244 1309 1426 1464 2925 2953 2965 2974 3082 3108", "poses_and_their_eV_above_it_on_the_structures_mesh": [["C to 1 Nb (×2); C to 1 Si (×2)", 0.0], ["C to 1 Nb (×2); C to 1 Si (×2)", 0.06], ["C to 1 Nb; C to 1 Si (×2)", 0.27], ["C to 1 Nb; C to 1 Si (×2)", 0.35]], "structure_Å": "C1 0.00 0.00 1.76; H2 -0.37 1.02 1.86; C3 1.33 -0.36 1.73; H4 2.17 0.34 1.80; C5 1.50 -1.86 1.79; H6 2.29 -2.19 2.47; C7 0.08 -2.35 2.20; H8 0.06 -2.47 3.30; H9 -0.20 -3.31 1.75; C10 -0.90 -1.19 1.84; H11 -1.71 -1.07 2.57; Nb(s) 0.55 -0.02 -0.73; Si(s) 1.91 -2.28 -0.05; Si(s) -1.79 -1.42 0.08"}, "run_times": ["a search for a fragment's poses with the learned potential PET-MAD (98 atoms): 821 s on 16 vCPUs (Intel Xeon).", "relaxations with a learned potential, and not DFT (98 atoms): 15 s on one shared H100.", "rev-vdW-DF2 relaxation of a slab, 5 runs (87 to 98 atoms): 33 to 298 s each on 16 vCPUs (AMD EPYC, Intel Xeon).", "rev-vdW-DF2 single point on a slab, with a search for lower electronic states, 3 runs (87 to 98 atoms): 16 to 340 s each on 16 vCPUs (AMD EPYC, Intel Xeon).", "r²SCAN+rVV10 single point on a slab, with a search for lower electronic states, 2 runs (87 to 98 atoms): 89 to 181 s each on 16 vCPUs (AMD EPYC).", "optB88-vdW single point on a slab, with a search for lower electronic states, 2 runs (87 to 98 atoms): 48 to 103 s each on 16 vCPUs (AMD EPYC, Intel Xeon).", "RPBE single point on a slab, with a search for lower electronic states, 2 runs (87 to 98 atoms): 24 to 56 s each on 16 vCPUs (AMD EPYC, Intel Xeon).", "rev-vdW-DF2 force constants of an adsorbate by finite differences in the DFT code, 2 runs (98 atoms): 726 to 874 s each on 16 vCPUs (Intel Xeon)."]}